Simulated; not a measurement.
{"formula": "KLaHg2Cl8", "space_group": "P-1", "property": "relaxed structure and formation energy", "method": {"name": "r²SCAN+rVV10", "program": "dft"}, "notes": ["The values with spin–orbit coupling rest on a further run, with no atom moved. All the others leave it out.", "The hull is built from a list of measured and predicted phases of these elements, in the same method. Most of those were relaxed by a learned potential and then loosely by DFT, which in a few left the potential's cell as it was.", "A label such as Cl1 counts that element's sites, in the structure's order.", "Our list of phases has no other structure of this formula, so none was compared.", "The gap of a halide in r²SCAN+rVV10 is typically 25 to 35% too narrow, by our tests."], "values": {"formation_energy_eV_per_atom": -1.676, "energy_above_hull_meV_per_atom": 100, "cohesive_energy_eV_per_atom": 3.1, "band_gap_eV": 3.11, "gap_is_direct": false, "least_direct_gap_eV": 3.18, "density_g_per_cm3": 4.0, "volume_Å3_per_atom": 29.85, "magnetic_order": "none", "formation_energy_with_spin_orbit_eV_per_atom": -1.673, "band_gap_with_spin_orbit_eV": 3.08, "least_direct_gap_with_spin_orbit_eV": 3.16, "dimensions_of_bonding": 3, "is_polar": false, "nearest_neighbours_Å": {"Hg–Cl": 2.38, "La–Cl": 2.73, "K–Cl": 3.02}, "neighbours": {"K": "6 Cl (2 at 3.02 and 4 at 3.10 Å) [KCl₆ octahedron, angles 76 to 104°]", "La": "6 Cl (2 at 2.73, 2 at 2.77 and 2 at 2.91 Å) [LaCl₆ octahedron, angles 85 to 95°]", "Hg": "5 Cl (2 at 2.38 to 2.40 and 3 at 2.85 to 2.91 Å, the nearest two 173° apart)", "Cl1 and Cl2": "1 La at 2.73 to 2.77 Å, 1 Hg at 2.85 to 2.89 Å and 1 K at 3.02 to 3.10 Å", "Cl3": "1 Hg at 2.40 Å and 1 La at 2.91 Å", "Cl4": "2 Hg at 2.38 and 2.91 Å and 1 K at 3.10 Å"}, "shortest_distances_of_other_pairs_Å": {"Hg–Hg": 3.99}, "lowest_mixture_of_other_formulas": [{"formula": "KHg5Cl11", "space_group": "C2/m", "share_of_atoms": 0.567, "formation_energy_eV_per_atom": -1.026, "structure_is_from": "the Materials Project"}, {"formula": "KLaCl4", "space_group": "Pnma", "share_of_atoms": 0.3, "formation_energy_eV_per_atom": -2.708, "structure_is_from": "Alexandria"}, {"formula": "LaCl3", "space_group": "P6_3/m", "share_of_atoms": 0.133, "formation_energy_eV_per_atom": -2.871, "structure_is_from": "the Materials Project"}], "energy_above_that_mixture_meV_per_atom": 100}, "structure": {"cell": {"a": 6.5, "b": 6.584, "c": 8.681, "alpha": 83.76, "beta": 75.97, "gamma": 89.79}, "sites": [["K", "1a", 0, 0, 0], ["La", "1b", 0, 0, 0.5], ["Hg", "2i", 0.483, 0.49, 0.2334], ["Cl", "2i", 0.2401, 0.8346, 0.6987], ["Cl", "2i", 0.2809, 0.8751, 0.2355], ["Cl", "2i", 0.2482, 0.3713, 0.4863], ["Cl", "2i", 0.2505, 0.3984, 1.0015]], "relaxed_in": "r²SCAN+rVV10", "before_relaxation": {"source": "a calculated one from the Alexandria database", "space_group": "P-1", "cell": {"a": 6.69, "b": 6.968, "c": 9.052, "alpha": 81.7, "beta": 76.52, "gamma": 87.8}, "sites": [["K", "1a", 0, 0, 0], ["La", "1b", 0, 0, 0.5], ["Hg", "2i", 0.4763, 0.4832, 0.2307], ["Cl", "2i", 0.2184, 0.827, 0.7053], ["Cl", "2i", 0.2503, 0.8534, 0.2526], ["Cl", "2i", 0.2508, 0.3482, 0.4674], ["Cl", "2i", 0.2709, 0.3818, 0.9881]]}}, "notes_on_the_results": {"notes": ["DFT reaches this structure both by itself and after a learned potential has taken the relaxation's first steps. No distortion of lower symmetry was looked for, except any that an order of spins or orbitals brings, so the crystal may be unstable against one.", "Through its 6 Cl, La shares corners with 6 Hg. Through its 5 Cl, Hg shares an edge with 1 Hg, and corners with 3 La. That count leaves out K.", "The formation energy is relative to bcc K, double hcp La, solid Hg and Cl₂ molecules.", "No moments survive from a start with parallel spins.", "The band gap is indirect, from the zone-boundary point k = (0.5, 0, 0) to Γ. The least direct gap lies at Γ. Here k is in the reciprocal axes of the conventional cell."], "on_the_method": {"known_error": "On compounds with a large volume per atom in our tests, it missed measured formation enthalpies by 0.06 eV per atom and volumes by 1.7% on average. Its competing phases and elements may have used any of our builds. Put on one zero, their energies agreed within 0.13 meV per atom in nine of ten, but about one magnetic run in fifty ended in another state."}}, "run_times": {"relaxation_and_ground_state": ["The learned potential PET-MAD, first guess at the structure, which DFT may not use (12 atoms): 16 s on 4 vCPUs (AMD EPYC).", "r²SCAN+rVV10 single point, 2 runs (12 atoms, 30 k-points, spin-polarised): 10 to 11 s each on 16 vCPUs (Intel Xeon).", "r²SCAN+rVV10 single point (12 atoms, 18 k-points): 8 s on 4 vCPUs (Intel Xeon).", "r²SCAN+rVV10 relaxation, 4 runs (12 atoms): from 12 s (18 k-points, 7 steps) to 15 s (30 k-points, 10 steps) on 16 vCPUs (Intel Xeon), summing to 52 s.", "r²SCAN+rVV10 single point with band energies, 2 runs (12 atoms, 30 k-points): 10 s (bands at 29 k-points) and 17 s (bands at 112 k-points) on 16 vCPUs (Intel Xeon).", "r²SCAN+rVV10+SOC single point with band energies (12 atoms, 18 k-points, bands at 13 k-points): 17 s on 16 vCPUs (Intel Xeon).", "Together these used 33 vCPU-minutes."]}}